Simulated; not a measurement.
{"material": "amorphous SiO₂/largely crystalline HfO₂ with an oxide layer of 50% Gd and 50% La, at 10.9×10¹⁴ cations/cm²", "family": "thinner and thicker dipole layers between amorphous silica and largely crystalline hafnia", "design": {"dopant": "Gd", "codopant": "La", "share": 50, "cations": 12}, "added_cations_1e14_per_cm2": {"Gd": 5.44, "La": 5.44}, "method": "Learned potentials made this structure. NEP89 quenched the two films, and PET-MAD relaxed them, and then, with every mass set to 25 u, melted the middle of the stack at 5000 K, held it at 3200 K for 4.5 ps, cooled it to 1400 K in 9 ps and then to 100 K, and relaxed it. r²SCAN in VASP at 420 eV (PAW, Γ point, dipole correction) then relaxed it for up to 12 steps, towards 0.12 eV/Å. Atoms tagged 0 stayed where the potentials put them, and those tagged 2 moved as one body. A threshold shift is the vacuum step of a blank, which is the same stack with a layer of HfO₂, less this stack's. The learned potential is poor for open 4f shells, so it melted Y in place of Gd, and only the DFT relaxation tells the two apart. There Gd is trivalent, with its 4f electrons held in the core, so their levels are left out of the gap. Our DFT code has no PAW file of Eu, Gd or Yb with 4f in the core, so VASP calculated these cells. The undoped ones are our DFT code's. The blank's layer has as many cations as this one. What HSE06 adds to the blank is taken from a blank with eight. No cell was tested for whether bonds still join the silica to the hafnia.", "check_against_measurements": "At this dose the method failed its check. With La, Al and Y, mean shifts from the blank were 0.37 V off, where predicting no shift gives 0.29, though the three came out in the measured order. From the stack with no layer, which wasn't the check's zero, they were 0.20 V off. The measured values were interpolated or scaled from other doses, and the other elements and quantities are unchecked at this one. Measured with Gd alone, in other stacks: about −0.35 V from a cap of unknown dose, though +0.11 V without the gate's silicon overlayer (Caraveo-Frescas et al., Applied Physics Letters, 2012). Measured with La alone, in other stacks: −55 mV for each 10¹⁴/cm² (Suarez-Segovia et al., IEEE Electron Device Letters), and −0.35 V from a cap of unknown dose (Sato et al., VLSI Symposium 2008).", "limits": "There is no silicon channel, gate metal or fixed charge, and the layer was put at the interface by hand. The potentials have no explicit long-range electrostatics. PET-MAD's energies favour large dipoles more than r²SCAN's do, so it probably exaggerates differences between layers. The slab's free faces can set its gap. The melt's height is fixed by an assumed volume for each oxide, which the added thickness mostly repeats.", "note": "This is one small glass. Its step scatters from glass to glass by 0.6 to 1.2 V, depending on the layer, so only the mean of many is a prediction. A state's shares are of its weight inside VASP's PAW spheres, and another division would give other shares.", "zero_of_the_shifts": "The blank only adds HfO₂ to HfO₂, which should shift nothing, yet its vacuum step lies 0.41 ± 0.05 V from that of the stack with no layer, for an unknown cause. So the zero of these shifts is unsure by about that much, and those from the blank were mostly more negative than the measured ones.", "threshold_shift_of_all_cells_V": {"mean": -0.717, "standard_error": 0.077, "cells": 127, "mean_from_the_stack_with_no_layer": -0.307}, "r2SCAN": {"vacuum_step_hafnia_less_silica_eV": -1.204, "slab_gap_eV": 4.07, "highest_filled_state_shares": {"O": 0.84, "Si": 0.01, "Hf": 0.0, "La": 0.1, "Gd": 0.05}, "lowest_empty_state_shares": {"O": 0.15, "Si": 0.0, "Hf": 0.84, "La": 0.0, "Gd": 0.0}, "threshold_shift_V": -0.265, "largest_force_left_eV_per_angstrom": 0.132, "dopants": {"Gd": {"effective_coordination_number": 5.18, "oxygen_bond_angstrom": 2.261, "share_of_its_oxygens_on_Si": 0.46, "share_of_its_oxygens_on_Hf": 0.5}, "La": {"effective_coordination_number": 4.88, "oxygen_bond_angstrom": 2.397, "share_of_its_oxygens_on_Si": 0.77, "share_of_its_oxygens_on_Hf": 0.15}}, "Si_O_Si_bridges": 36, "oxygens_on_one_Si": 24, "O_O_bonds": 0}, "structure_from_the_learned_potentials": {"cell_angstrom": [10.5, 10.5, 31.0], "elements": "O O Si O O O O O O O Si O O O Si Si O O Si Si O O Si Si O O Si O Si Si O Si Si Si Si Si O Si Si O Si O Si O O O O O Si O O O O O O Si O O O O O O O Si O O Si O O O O O O Hf Hf Hf O O O Hf O O O O O Hf O O O Hf Hf Hf O O O Hf O O O O O Hf O O O O O O O Hf O O O O Hf O Hf O O Hf Hf O O O Hf O O O O O Hf O Hf Hf Hf Hf O Hf O O O Hf O Hf O La O O O O O O La Gd O O O Gd Gd O La O Gd Gd O Gd O La La O O O La O", "tags": "101000101101001011110110100000111000111111111010111100001000001000010111221122212111221111121222212112122121221211111212211122222221111211122221111111111111111111111111111111", "positions_angstrom": [[10.032, 2.065, 10.778], [10.096, 2.97, 6.124], [1.486, 9.555, 11.264], [10.276, 7.886, 8.248], [8.275, 9.634, 7.604], [0.673, 5.413, 7.366], [7.724, 3.204, 10.186], [6.567, 9.819, 5.459], [3.557, 6.454, 10.618], [5.801, 10.065, 17.518], [7.968, 6.648, 6.473], [5.382, 7.641, 11.901], [10.433, 0.871, 7.669], [6.603, 4.826, 8.465], [6.027, 6.15, 12.364], [10.237, 1.318, 6.114], [3.787, 4.316, 18.227], [1.703, 5.316, 12.068], [1.849, 6.657, 15.25], [2.231, 5.56, 10.586], [8.426, 7.992, 5.618], [0.201, 0.724, 16.23], [9.122, 0.51, 16.674], [3.906, 7.888, 8.023], [2.989, 8.954, 11.563], [9.047, 0.356, 5.49], [1.273, 0.52, 8.5], [5.052, 3.951, 6.644], [8.095, 9.594, 5.991], [8.754, 8.41, 8.556], [9.523, 0.608, 12.942], [4.091, 7.932, 10.948], [3.066, 2.705, 9.757], [2.573, 0.771, 5.96], [4.541, 2.48, 7.095], [5.128, 10.182, 6.124], [6.883, 6.353, 13.74], [6.221, 9.257, 18.795], [0.136, 1.57, 12.245], [4.939, 5.048, 12.851], [6.621, 4.462, 10.062], [8.516, 8.782, 10.08], [2.774, 4.263, 16.952], [2.568, 4.233, 9.751], [3.061, 6.133, 14.366], [2.347, 10.496, 7.396], [5.339, 3.745, 10.616], [4.578, 6.407, 7.874], [9.365, 3.421, 10.132], [1.076, 6.397, 9.825], [6.968, 5.717, 11.077], [3.463, 2.117, 11.191], [7.896, 7.128, 8.042], [5.435, 1.147, 6.806], [3.135, 2.264, 6.298], [9.962, 4.317, 7.087], [1.376, 0.459, 12.08], [4.354, 2.448, 8.701], [2.32, 7.533, 7.785], [6.473, 6.124, 6.116], [8.878, 5.3, 6.363], [1.109, 0.936, 5.279], [4.346, 8.554, 9.457], [0.96, 6.769, 8.26], [9.624, 3.639, 8.533], [4.681, 8.892, 7.01], [5.628, 5.337, 7.267], [1.831, 1.901, 9.096], [3.78, 10.468, 5.2], [0.427, 8.559, 11.964], [1.403, 3.517, 17.386], [1.197, 9.91, 9.687], [5.823, 5.708, 23.789], [7.078, 2.206, 25.37], [3.347, 0.498, 20.275], [6.058, 2.231, 21.644], [8.546, 5.71, 23.976], [5.824, 2.207, 23.788], [5.786, 0.458, 25.745], [8.685, 3.964, 20.413], [5.784, 7.463, 25.745], [9.957, 0.453, 22.111], [7.396, 9.656, 19.843], [0.339, 6.419, 14.706], [0.531, 3.959, 25.737], [9.662, 7.459, 24.263], [9.955, 7.439, 22.142], [9.884, 5.766, 20.173], [6.41, 4.618, 16.722], [3.345, 7.383, 20.456], [8.797, 0.555, 20.408], [7.08, 9.205, 25.37], [9.858, 9.151, 20.185], [3.298, 2.21, 23.984], [5.826, 9.204, 23.787], [9.661, 3.959, 24.262], [0.532, 0.458, 25.738], [7.215, 3.966, 21.891], [8.548, 9.208, 23.976], [4.678, 3.913, 22.104], [9.297, 7.048, 17.926], [4.41, 7.462, 24.275], [9.223, 0.677, 18.313], [8.228, 7.457, 25.793], [2.973, 3.959, 25.797], [4.712, 7.564, 22.079], [5.785, 3.961, 25.745], [2.052, 5.714, 19.979], [8.225, 3.959, 25.789], [1.823, 9.208, 25.37], [9.934, 3.971, 22.1], [0.531, 7.459, 25.738], [4.693, 0.402, 22.067], [3.814, 7.422, 18.477], [6.166, 5.746, 21.674], [7.21, 7.548, 21.462], [0.904, 2.245, 21.728], [0.574, 5.703, 23.781], [4.697, 2.211, 20.142], [1.824, 5.706, 25.369], [7.08, 5.709, 25.37], [1.991, 3.995, 21.874], [2.186, 2.287, 20.012], [7.47, 2.274, 19.951], [9.661, 0.46, 24.264], [3.296, 9.211, 23.984], [2.972, 0.459, 25.8], [3.296, 5.71, 23.983], [0.571, 2.207, 23.782], [8.227, 0.457, 25.792], [4.412, 0.46, 24.276], [1.954, 7.378, 21.98], [8.611, 7.469, 19.805], [0.778, 9.12, 21.674], [6.124, 9.306, 21.739], [4.412, 3.961, 24.273], [2.754, 0.362, 18.301], [3.433, 3.946, 20.389], [7.321, 5.509, 19.868], [0.573, 9.204, 23.782], [8.544, 2.208, 23.976], [1.825, 2.208, 25.369], [2.97, 7.459, 25.798], [0.768, 5.752, 21.71], [1.959, 8.264, 15.578], [2.855, 3.688, 13.179], [5.444, 7.247, 16.214], [9.115, 3.918, 18.345], [6.498, 0.193, 12.059], [2.057, 5.806, 16.714], [4.975, 9.326, 19.942], [1.948, 0.491, 21.78], [3.667, 9.041, 17.011], [0.908, 1.586, 18.19], [8.803, 9.535, 16.099], [6.841, 7.769, 18.514], [10.1, 2.211, 20.19], [7.356, 2.892, 17.632], [0.202, 5.426, 18.132], [4.699, 5.68, 20.302], [0.178, 9.511, 14.436], [7.271, 0.529, 21.888], [5.529, 5.978, 18.213], [8.225, 9.549, 12.057], [9.673, 4.695, 11.007], [5.113, 5.475, 15.02], [8.852, 8.257, 13.719], [7.822, 7.52, 15.83], [10.014, 6.347, 12.433], [3.523, 3.798, 15.604], [8.111, 1.641, 16.161], [0.784, 2.741, 13.112], [5.78, 1.472, 10.604], [2.32, 9.115, 20.241]]}, "structure_after_r2SCAN": {"cell_angstrom": [10.5, 10.5, 31.0], "elements": "O O Si O O O O O O O Si O O O Si Si O O Si Si O O Si Si O O Si O Si Si O Si Si Si Si Si O Si Si O Si O Si O O O O O Si O O O O O O Si O O O O O O O Si O O Si O O O O O O Hf Hf Hf O O O Hf O O O O O Hf O O O Hf Hf Hf O O O Hf O O O O O Hf O O O O O O O Hf O O O O Hf O Hf O O Hf Hf O O O Hf O O O O O Hf O Hf Hf Hf Hf O Hf O O O Hf O Hf O La O O O O O O La Gd O O O Gd Gd O La O Gd Gd O Gd O La La O O O La O", "tags": "101000101101001011110110100000111000111111111010111100001000001000010111221122212111221111121222212112122121221211111212211122222221111211122221111111111111111111111111111111", "positions_angstrom": [[10.091, 2.137, 10.797], [10.096, 2.97, 6.124], [1.487, 9.573, 11.256], [10.276, 7.886, 8.248], [8.275, 9.634, 7.604], [0.673, 5.413, 7.366], [7.748, 3.232, 10.206], [6.567, 9.819, 5.459], [3.545, 6.454, 10.634], [6.04, 10.548, 17.426], [7.968, 6.648, 6.473], [5.405, 7.694, 11.846], [10.433, 0.871, 7.669], [6.603, 4.826, 8.465], [6.118, 6.241, 12.283], [10.237, 1.318, 6.114], [3.94, 4.684, 18.174], [1.675, 5.396, 12.118], [2.059, 6.947, 15.17], [2.204, 5.577, 10.622], [8.426, 7.992, 5.618], [0.385, 0.935, 16.154], [9.275, 0.869, 16.531], [3.906, 7.888, 8.023], [2.975, 8.95, 11.566], [9.047, 0.356, 5.49], [1.273, 0.52, 8.5], [5.052, 3.951, 6.644], [8.095, 9.594, 5.991], [8.754, 8.41, 8.556], [9.589, 0.734, 12.978], [4.077, 7.937, 10.942], [3.081, 2.681, 9.785], [2.573, 0.771, 5.96], [4.541, 2.48, 7.095], [5.128, 10.182, 6.124], [7.038, 6.505, 13.605], [6.419, 9.718, 18.707], [0.223, 1.65, 12.251], [5.067, 5.131, 12.821], [6.636, 4.477, 10.052], [8.511, 8.796, 10.08], [2.937, 4.577, 16.898], [2.555, 4.2, 9.874], [3.181, 6.337, 14.226], [2.347, 10.496, 7.396], [5.356, 3.766, 10.626], [4.578, 6.407, 7.874], [9.39, 3.474, 10.146], [1.073, 6.392, 9.823], [7.002, 5.778, 10.985], [3.529, 2.083, 11.204], [7.896, 7.128, 8.042], [5.435, 1.147, 6.806], [3.135, 2.264, 6.298], [9.962, 4.317, 7.087], [1.408, 0.481, 12.066], [4.354, 2.448, 8.701], [2.32, 7.533, 7.785], [6.473, 6.124, 6.116], [8.878, 5.3, 6.363], [1.109, 0.936, 5.279], [4.327, 8.558, 9.453], [0.96, 6.769, 8.26], [9.624, 3.639, 8.533], [4.681, 8.892, 7.01], [5.628, 5.337, 7.267], [1.845, 1.892, 9.113], [3.78, 10.468, 5.2], [0.403, 8.604, 11.954], [1.539, 3.879, 17.316], [1.193, 9.907, 9.682], [6.014, 6.174, 23.656], [7.268, 2.672, 25.237], [3.538, 0.95, 20.186], [6.239, 2.686, 21.535], [8.737, 6.177, 23.842], [6.014, 2.673, 23.655], [5.976, 0.924, 25.612], [8.831, 4.43, 20.301], [5.975, 7.929, 25.612], [10.129, 0.92, 21.998], [7.62, 10.062, 19.751], [0.495, 6.771, 14.754], [0.722, 4.425, 25.604], [9.853, 7.925, 24.13], [10.122, 7.91, 22.01], [10.03, 6.224, 20.076], [6.603, 4.998, 16.671], [3.497, 7.822, 20.359], [8.967, 1.009, 20.304], [7.271, 9.671, 25.237], [10.074, 9.635, 20.063], [3.489, 2.676, 23.851], [6.017, 9.67, 23.654], [9.851, 4.425, 24.129], [0.722, 0.924, 25.604], [7.377, 4.429, 21.782], [8.738, 9.674, 23.843], [4.854, 4.363, 21.996], [9.445, 7.519, 17.861], [4.601, 7.928, 24.142], [9.283, 1.143, 18.17], [8.418, 7.923, 25.66], [3.163, 4.425, 25.664], [4.882, 8.036, 21.961], [5.975, 4.427, 25.612], [2.206, 6.166, 19.872], [8.416, 4.425, 25.656], [2.014, 9.674, 25.237], [10.1, 4.422, 21.968], [0.721, 7.925, 25.604], [4.875, 0.86, 21.966], [3.976, 7.918, 18.397], [6.329, 6.205, 21.566], [7.374, 8.004, 21.372], [1.068, 2.699, 21.601], [0.765, 6.169, 23.648], [4.876, 2.664, 20.055], [2.015, 6.173, 25.236], [7.27, 6.175, 25.237], [2.149, 4.453, 21.758], [2.372, 2.722, 19.924], [7.646, 2.722, 19.88], [9.852, 0.926, 24.131], [3.486, 9.677, 23.851], [3.162, 0.926, 25.666], [3.487, 6.176, 23.85], [0.761, 2.673, 23.649], [8.418, 0.924, 25.659], [4.603, 0.926, 24.143], [2.11, 7.823, 21.869], [8.779, 7.944, 19.732], [0.975, 9.589, 21.56], [6.307, 9.765, 21.629], [4.603, 4.427, 24.14], [2.979, 0.759, 18.22], [3.593, 4.379, 20.305], [7.478, 5.98, 19.79], [0.764, 9.67, 23.649], [8.735, 2.674, 23.843], [2.015, 2.674, 25.236], [3.161, 7.925, 25.665], [0.931, 6.207, 21.584], [2.241, 8.558, 15.452], [2.979, 3.816, 13.16], [5.566, 7.61, 16.098], [9.243, 4.369, 18.255], [6.49, 0.248, 12.113], [2.318, 6.14, 16.635], [5.185, 9.83, 19.847], [2.115, 0.955, 21.672], [3.924, 9.487, 16.841], [1.074, 1.921, 18.094], [8.878, 9.885, 16.034], [6.988, 8.21, 18.429], [10.271, 2.637, 20.061], [7.542, 3.188, 17.508], [0.358, 5.865, 18.018], [4.834, 6.129, 20.234], [0.295, 9.642, 14.435], [7.444, 0.979, 21.764], [5.676, 6.388, 18.146], [8.287, 9.654, 12.071], [9.681, 4.759, 11.02], [5.262, 5.723, 14.963], [8.923, 8.406, 13.767], [7.933, 7.836, 15.817], [10.008, 6.419, 12.485], [3.669, 4.023, 15.573], [8.368, 2.053, 15.937], [0.941, 2.794, 13.096], [5.813, 1.499, 10.609], [2.526, 9.576, 20.19]]}, "run_times": ["melt and quench of 2 cells with the learned potential PET-MAD, 64 runs (174 atoms): 2,532 to 4,941 s each on 4 vCPUs (AMD EPYC, Intel Xeon).", "r²SCAN relaxation in VASP, 127 runs (174 atoms): 2,236 to 8,205 s each on 16 vCPUs (AMD EPYC, Intel Xeon).", "HSE06 single point in VASP, 4 runs (174 atoms): 1,864 to 2,504 s each on 16 vCPUs (AMD EPYC, Intel Xeon)."]}